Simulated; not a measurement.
{"material": "amorphous In₄₉Ga₁₉Sn₁₈Zn₁₄ oxide", "nominal_atomic_percent": {"Ga": 7.54, "In": 19.44, "O": 60.32, "Sn": 7.14, "Zn": 5.56}, "how_its_cells_were_made": "The learned potential PET-MAD-S 1.6 cooled 6 melts of about 99 atoms (starting temperature 2900 to 3500 K) at 65 to 77 K/ps, with its pressure corrected to DFT's, to 45% of their starting temperature, and then to 300 K in a few ps. VASP, in r²SCAN+rVV10 without spin, then relaxed each glass's atoms and volume at 0 K. Springs kept the hot anions from pairing. So fast a quench leaves more disorder than a real glass has, and the composition may really crystallise or unmix.", "cell": "Number 5 of 6. One cell's values scatter about the glass's.", "atoms_in_the_cell": {"Ga": 7, "In": 19, "O": 59, "Sn": 7, "Zn": 6}, "structure": {"method": "A learned potential's quench, last relaxed in r²SCAN+rVV10 by our DFT code.", "cubic_cell_side_angstrom": 10.838, "positions_angstrom": {"Ga": [[9.72, 0.3, 2.53], [2.81, 7.29, 5.03], [9.96, 0.94, 5.24], [9.15, 4.11, 7.57], [6.14, 10.03, 9.62], [7.07, 0.96, 6.81], [3.18, 9.15, 0.61]], "In": [[2.42, 6.04, 2.38], [2.62, 5.35, 7.4], [1.02, 8.76, 8.42], [4.85, 2.74, 6.2], [7.57, 6.75, 3.31], [5.56, 6.11, 5.8], [9.29, 10.29, 8.32], [4.95, 4.19, 2.81], [5.41, 9.4, 3.94], [4.05, 8.07, 8.41], [8.43, 7.23, 8.72], [3.5, 3.08, 10.69], [0.05, 7.74, 1.22], [5.66, 7.23, 0.52], [8.11, 9.1, 1.13], [10.5, 3.3, 2.28], [0.21, 4.87, 9.76], [10.67, 5.68, 4.64], [1.19, 2.02, 8.16]], "O": [[9.16, 7.06, 4.63], [7.49, 0.3, 8.74], [6.18, 10.53, 5.68], [4.4, 2.33, 1.63], [5.64, 9.29, 7.95], [0.28, 0.18, 9.0], [5.28, 3.52, 9.83], [6.59, 2.81, 3.03], [9.38, 4.19, 5.71], [3.89, 7.07, 6.56], [2.27, 4.41, 9.36], [7.19, 8.56, 10.2], [0.84, 7.06, 3.14], [2.19, 7.04, 8.68], [1.08, 6.14, 0.43], [1.47, 6.25, 5.8], [5.11, 0.11, 2.75], [10.82, 1.42, 1.47], [5.82, 0.64, 10.7], [6.6, 5.06, 4.4], [3.2, 9.07, 4.59], [1.01, 3.99, 3.73], [9.9, 4.22, 0.52], [7.49, 2.69, 0.5], [4.73, 4.61, 7.15], [8.92, 0.82, 6.69], [6.89, 2.5, 5.75], [7.94, 0.15, 2.0], [2.81, 9.78, 7.56], [1.54, 9.05, 10.53], [9.83, 5.74, 8.27], [2.07, 1.68, 10.07], [2.5, 10.64, 1.38], [1.9, 0.92, 3.86], [10.25, 9.78, 1.23], [3.37, 1.11, 6.03], [4.56, 9.07, 10.27], [7.52, 3.63, 8.25], [3.87, 3.31, 4.43], [0.73, 1.27, 6.11], [6.78, 6.46, 7.55], [10.42, 3.19, 8.56], [4.74, 6.36, 9.62], [8.66, 8.71, 7.06], [5.49, 1.51, 7.75], [0.57, 9.22, 6.32], [6.35, 5.54, 1.75], [8.85, 4.59, 2.88], [3.85, 6.17, 3.95], [3.46, 4.71, 1.27], [6.43, 8.32, 2.22], [7.45, 5.78, 10.16], [2.07, 3.43, 6.76], [9.97, 8.51, 9.4], [6.36, 7.83, 4.88], [9.99, 10.29, 4.16], [8.89, 7.2, 1.56], [9.43, 2.03, 3.8], [3.56, 7.48, 1.25]], "Sn": [[6.07, 4.98, 8.77], [2.06, 10.42, 5.63], [6.3, 1.38, 1.65], [7.95, 4.58, 0.88], [7.93, 3.48, 4.38], [2.04, 2.62, 4.93], [0.94, 0.18, 0.14]], "Zn": [[6.7, 2.11, 9.5], [4.53, 10.76, 7.16], [2.9, 6.09, 10.41], [6.88, 8.83, 6.48], [9.79, 8.67, 5.37], [3.39, 0.97, 2.63]]}}, "density": {"method": "The volume that VASP's r²SCAN+rVV10 gave after the learned potential's quench.", "known_error": "It was 4% from the measured density (root mean square) in 45 oxide glasses and dense films.", "g_per_cm3": 6.31}, "thermal_conductivity": {"method": "Calculated by the harmonic theory of Allen and Feldman, in r²SCAN+rVV10 without spin, by our plane-wave PAW DFT code. That relaxed the cell's atoms again at its volume, to 0.003 eV/Å, and found its force constants by perturbation theory, at 500 eV and Γ. They were interpolated to 4×4×4 wavevectors, with the long-ranged forces of the Born charges. A mode's diffusivity sums its couplings to the others by the heat flux, and we gave that sum's delta function a Gaussian's standard deviation of 1 meV, which is four spacings of the lower half of the modes. The modes have Bose–Einstein statistics, and the structure is frozen at every temperature. Anharmonicity, the long free paths of sound waves, any electrons' heat and a film's interfaces are left out.", "known_error": "It usually reads low, and it failed its check on films. For about 55 bulk oxide glasses at room temperature, it gave a median 0.8 of the measured value, and 0.65 to 1.1 for eight in ten. About a quarter of those were measured as diffusivities, which we multiplied by our own heat capacities. For 19 oxide and nitride films the median was 0.8 too, but that range was 0.5 to 1.6, and it predicted the changes between one laboratory's films no better than assuming none. In–Zn and In–Ga–Zn oxides read 0.45 to 0.75, and no oxide of Hf or Zr could be checked. Other temperatures are nearly unchecked, and the cold values can be much lower still, as Si₃N₄'s was at 100 K.", "at_300_k_w_per_m_k": 0.804, "along_x_y_and_z_at_300_k_w_per_m_k": [0.784, 0.848, 0.78], "by_temperature_w_per_m_k": {"100 K": 0.451, "150 K": 0.595, "200 K": 0.692, "250 K": 0.759, "300 K": 0.804, "400 K": 0.859, "500 K": 0.888, "600 K": 0.905}}, "dielectric_response": {"method": "Perturbation theory in r²SCAN+rVV10 by our DFT code, on a shifted 2×2×2 mesh, with the ions' part from the harmonic modes at Γ. One soft mode can dominate that part in a cell.", "known_error": "These weren't themselves checked against measurements. In 356 oxide cells both constants were a median 2% above those of a method in VASP, whose static constant erred by about 25% against measured oxides. That one was 1.6 to 1.8 times too high for five of nine films with much La or Zr, and only 0.4 to 0.6 of the four highest measured constants, those of Nb₂O₅, SrTa₂O₆, LaLuO₃ and a bismuth borate.", "electronic_dielectric_constant": 4.22, "static_dielectric_constant": 13.6, "mean_born_charges_e": {"Ga": 2.91, "In": 3.26, "O": -2.09, "Sn": 4.02, "Zn": 2.17}}, "run_times": ["r²SCAN+rVV10 relaxation, perturbation theory with a field and Allen–Feldman sums in our DFT code (98 atoms): 703 s on 16 vCPUs (AMD EPYC)."]}